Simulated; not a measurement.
{"formula": "BaAgCuF6", "space_group": "P312", "property": "relaxed structure and formation energy", "method": {"name": "r²SCAN", "program": "dft", "known_error": "On oxides and halides in our tests, it missed measured formation enthalpies by 0.07 eV per atom and volumes by 1% on average. Its competing phases and elements may have used any of our builds. Put on one zero, their energies agreed within 0.13 meV per atom in nine of ten, but about one magnetic run in fifty ended in another state."}, "notes": ["A learned potential took the relaxation's first steps, and DFT finished it. No distortion of lower symmetry was looked for, except any that an order of spins or orbitals brings, so the crystal may be unstable against one.", "The hull is built from a list of measured and predicted phases of these elements, in the same method. Most of those were relaxed by a learned potential and then loosely by DFT, which in a few left the potential's cell as it was.", "In our tests the cohesive energies of 22 transition metals missed by 0.4 eV per atom on average, and a compound carries its elements' errors in proportion.", "The formation energy is relative to fcc Ag, bcc Ba, fcc Cu and F₂ molecules.", "Our list of phases has no other structure of this formula, so none was compared.", "r²SCAN can choose the wrong magnetic order, or give one to a crystal that really has none."], "caution": "Some of these results are doubtful; see the notes after them.", "values": {"formation_energy_eV_per_atom": -2.416, "energy_above_hull_meV_per_atom": 61, "cohesive_energy_eV_per_atom": 3.98, "band_gap_eV": 0.42, "gap_is_direct": false, "least_direct_gap_eV": 0.45, "density_g_per_cm3": 4.69, "volume_Å3_per_atom": 16.63, "magnetic_order": "ferromagnetic", "kind_of_order_is_decided_in_this_method": false, "net_moment_μB_per_formula_unit": 2.0, "dimensions_of_bonding": 3, "is_polar": false, "nearest_neighbours_Å": {"Cu–F": 1.91, "Ag–F": 2.35, "Ba–F": 2.62}, "neighbours": {"Ag": "6 F at 2.35 Å", "Ba": "6 F at 2.62 Å [BaF₆ octahedron, angles 82 to 100°]", "Cu": "6 F at 1.91 Å [CuF₆ octahedron]", "F": "1 Cu at 1.91 Å, 1 Ag at 2.35 Å and 1 Ba at 2.62 Å"}, "shortest_distances_of_other_pairs_Å": {"Ag–Cu": 3.33}, "lowest_mixture_of_other_formulas": [{"formula": "Ba3Cu2F12", "space_group": "Pnnm", "share_of_atoms": 0.63, "formation_energy_eV_per_atom": -3.083, "structure_is_by_analogy": true}, {"formula": "Ag3CuF6", "space_group": "P2_1/c", "share_of_atoms": 0.37, "formation_energy_eV_per_atom": -1.444, "structure_is_from": "OQMD"}], "energy_above_that_mixture_meV_per_atom": 61}, "structure": {"cell": {"a": 5.765, "c": 5.201}, "sites": [["Ag", "1a", 0, 0, 0], ["Ba", "1d", "1/3", "2/3", 0.5], ["Cu", "1e", "2/3", "1/3", 0], ["F", "6l", 0.3899, 0.0623, 0.7923]], "relaxed_in": "r²SCAN", "before_relaxation": {"source": "a calculated one from the Alexandria database", "space_group": "P312", "cell": {"a": 5.825, "c": 5.295}, "sites": [["Ag", "1a", 0, 0, 0], ["Ba", "1d", "1/3", "2/3", 0.5], ["Cu", "1e", "2/3", "1/3", 0], ["F", "6l", 0.3795, 0.0578, 0.7918]]}}, "notes_on_the_results": {"notes": ["Through its 6 F, Ag shares edges with 3 Cu, and corners with 6 Ba. Through its 6 F, Ba shares corners with 6 Ag and 6 Cu. Through its 6 F, Cu shares edges with 3 Ag, and corners with 6 Ba.", "The magnetic order is undecided, since the lowest states are too close to rank with confidence.", "The gap depends on the order: in r²SCAN and on the same k-points, another state, with opposed spins and no net moment, has a gap that is 0.06 eV wider.", "The band gap is indirect, from Γ to a point near k = (0.33, 0.33, 0.04). Both edges of the gap belong to the minority spin. The least direct gap within one spin lies at a point near k = (0.33, 0.33, 0.01). Here k is in the reciprocal axes of the conventional cell.", "Without a U, the gap in r²SCAN of a compound with moments on an open d shell can be several times too narrow."]}, "run_times": {"relaxation_and_ground_state": ["The learned potential PET-MAD, first guess at the structure, which DFT may not use (9 atoms): 17 s on 4 vCPUs (AMD EPYC).", "r²SCAN single point, 8 runs: from 9 s (9 atoms, 150 k-points, light settings) to 44 s (9 atoms, 384 k-points, spin-polarised) on 4 vCPUs (AMD EPYC), summing to 3.4 min.", "r²SCAN single point, 4 runs (spin-polarised): from 14 s (18 atoms, 96 k-points, light settings) to 31 s (36 atoms, 48 k-points, light settings) on 16 vCPUs (AMD EPYC), summing to 82 s.", "r²SCAN relaxation (9 atoms, 150 k-points, spin-polarised, 6 steps): 15 s on 16 vCPUs (AMD EPYC).", "r²SCAN single point with band energies, 2 runs (9 atoms, 392 k-points, spin-polarised): 15 s (bands at 24 k-points) and 21 s (bands at 117 k-points) on 16 vCPUs (AMD EPYC).", "r²SCAN single point with band energies (9 atoms, 392 k-points, bands at 17 k-points, spin-polarised): 36 s on 4 vCPUs (AMD EPYC).", "Together these used 52 vCPU-minutes."]}}